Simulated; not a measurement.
{"step": "HCOOH* → HCO* + OH*", "covered_by": "(EtCp)*, 2 in the cell, or 1.2 a nm²", "abbreviations": {"EtCp": "ethylcyclopentadienyl, C7H9"}, "face": "Ir(111)", "about": "Part of a network of reactions for the thermal atomic layer deposition of Ir on itself. The slab was cut from the crystal at rev-vdW-DF2's lattice (a = 3.859 Å), and is 11.1 Å thick, with its lowest 67% of atoms held. In rev-vdW-DF2's tests of this slab with Cl, CO and an adatom, a finer k-mesh than the energies' moved an energy of adsorption by up to 0.02 eV (1.0%), a wider cell (where the site was the same) by 0.05 eV (2.3%), and more held layers by 0.06 eV (2.9%), where the percentages are of those energies' mean size.", "method": "Plane-wave PAW DFT in our DFT code. rev-vdW-DF2 made the structures and vibrations, from starts that learned potentials proposed, and r²SCAN+rVV10, optB88-vdW and RPBE are single points on those structures. optB88-vdW is close kin to rev-vdW-DF2, so their agreement shows little. RPBE has no dispersion, so it binds large fragments too weakly, to the slab and to each other. A star marks what is adsorbed. Energies are electronic, with no zero-point energy unless they say so. PET-MAD ran with D3 dispersion. The slab is Ir150, with its lowest 100 atoms held, in a cell of 1.61 nm² by 27.5 Å, with a dipole correction. Its k-mesh is 2×2 shifted for structures and 3×3 shifted for energies, which are extrapolated from a Gaussian smearing of 0.2 eV. Each energy had a search for lower electronic states. rev-vdW-DF2's also tested for a magnet, and the other methods have spin only where it found one. In a bond or a structure the slab's atoms are marked (s) and the layer's (l), and z is from the slab's highest atom under the layer alone. Atoms count as bonded within 1.22 times the sum of their covalent radii plus 0.1 Å, and hollows of different stacking aren't told apart. Wavenumbers are with the slab held still, so by the reduced mass the stretch of a bond to one of its atoms is too low, by up to about half where that atom is much the lighter. The layer is held still too, so the stretch of a heavy atom's bond to one of its light atoms can be several times too low. The layer's copies are spectators, and whatever the equation names is added to them. Every structure has that same count, which stay whole on the slab but are arranged anew, and its energy is taken against the layer alone, as its own search arranged it, which needn't be the lowest way. What is added can squeeze the spectators into the rest of a small cell, which can cost more than on a wide face at this coverage. Only a metal atom that is added, bare or in a complex, may bond to spectators, and not if one of its ligands is their like. Any other bond to one counts as another species, and so as another step. Whether such a layer would form, or last at a process's temperature, isn't tested here. Each reactant and product is at its lowest found, in a cell of its own with the whole layer.", "the_layer_alone_in_rev-vdW-DF2": {"copies_by_their_bonds": {"C to 1 Ir (×5)": 2}}, "search": "The learned potential PET-MAD began 18 scans and 40 guesses with the bonds half made, tried tops in 64 further arrangements of the spectators, and refined the lowest. DFT tried 3 of its lowest paths, and a lower one may exist. Moves between sites, of the spectators too, are taken to be faster than the step.", "known_errors": ["Against 15 barriers of small molecules on Ru, Rh, Ir and NiAl, derived from measurements (three are those of functionals that match molecular beams, one of them RPBE), the mean absolute error was 0.41 eV (46% of the mean size) in rev-vdW-DF2, 0.50 (55%) in r²SCAN+rVV10, 0.35 (39%) in optB88-vdW and 0.16 (18%) in RPBE. On average rev-vdW-DF2 put the 7 from the gas 0.56 eV (77%) too low, the 5 splittings on the surface 0.29 eV (31%) too low and the 3 recombinations 0.28 eV (22%) too high. In rev-vdW-DF2, 29 differences between them of over 0.2 eV (0.87 on average) were 58% off, and 86% had the right sign. So rev-vdW-DF2 missed our pass mark (0.2 eV and 25%, with differences under 50% off and 85% right in sign). RPBE met it. Trends between faces are barely tested. No measured case had a halogen, a precursor or a large ligand, or was on Mo or a silicide.", "That check is of clean faces. Among spectators only two values were checked, water's binding among O on Ru and CO's barrier to burning among O on Rh (with 0.44 of a layer, against the measured 0.5), and the mean absolute error was 0.18 eV (20% of the mean size) in rev-vdW-DF2, 0.33 (37%) in r²SCAN+rVV10, 0.18 (21%) in optB88-vdW and 0.27 (30%) in RPBE. These are too few for a pass.", "A lower arrangement may exist. A fragment that is no step's reactant has seldom had such a start.", "Of 161 random states and tops on covered faces, a search twice as long from another seed found one lower by over 0.1 eV for 29 (18%), by 1.12 eV at most, and only a higher one for 25. It found one for 1 of the 2 that had none.", "In 14 random cases with no spin in the narrower cells, VASP's r²SCAN+rVV10 gave the saddles' heights over their two ends within 0.008 eV of this program's on average (1.0% of their mean size), and 0.04 eV at worst."], "outcome": "The top is a saddle that was converged on DFT's forces, with a negative curvature along its mode. DFT relaxations from its two sides gave the structures before and after it. Those could stop at 0.05 eV/Å, so either may be a shelf and no true minimum.", "top_above_the_reactants_eV": {"covered": {"rev-vdW-DF2": 0.27, "r²SCAN+rVV10": 0.2, "optB88-vdW": 0.28, "RPBE": 0.53, "range": "0.33 eV, 103% of their mean size (0.08 eV without RPBE)"}, "clean": {"rev-vdW-DF2": 0.39, "r²SCAN+rVV10": 0.32, "optB88-vdW": 0.39, "RPBE": 0.68}}, "top_above_the_free_molecule_eV": {"covered": {"rev-vdW-DF2": -0.37, "r²SCAN+rVV10": -0.65, "optB88-vdW": -0.41, "RPBE": 0.71, "range": "1.36 eV, 254% of their mean size (0.28 eV without RPBE)", "signs": "differ, but only by RPBE's"}, "clean": {"rev-vdW-DF2": -0.35, "r²SCAN+rVV10": -0.65, "optB88-vdW": -0.37, "RPBE": 0.62}}, "top_above_the_products_eV": {"covered": {"rev-vdW-DF2": 0.27, "r²SCAN+rVV10": 0.26, "optB88-vdW": 0.26, "RPBE": 0.27, "range": "0.01 eV, 4% of their mean size (0.01 eV without RPBE)"}, "clean": {"rev-vdW-DF2": 0.27, "r²SCAN+rVV10": 0.32, "optB88-vdW": 0.27, "RPBE": 0.3}}, "reaction_energy_eV": {"covered": {"rev-vdW-DF2": 0.0, "r²SCAN+rVV10": -0.06, "optB88-vdW": 0.02, "RPBE": 0.26, "range": "0.32 eV, of values near zero (0.08 eV without RPBE)", "signs": "differ, but only by RPBE's"}, "clean": {"rev-vdW-DF2": 0.11, "r²SCAN+rVV10": 0.0, "optB88-vdW": 0.12, "RPBE": 0.38}}, "rise_of_the_top_from_the_clean_face_eV": {"rev-vdW-DF2": -0.01, "r²SCAN+rVV10": -0.01, "optB88-vdW": -0.04, "RPBE": 0.08, "range": "0.12 eV, of values near zero (0.03 eV without RPBE)", "signs": "differ, but only by RPBE's"}, "rates": {"about": "By transition-state theory, at kT/h over the highest in free energy of the top and the two sides, with no tunnelling, diffusion or count of equivalent paths. Where two fragments meet, a constant is per site, and is to be multiplied by both coverages. The adsorbate's atoms vibrate harmonically on a rigid slab, with imaginary modes and those under 50 cm⁻¹ raised to that, which understates the entropy of what is loosely bound. They leave out the layer's own vibrations and the entropy of its arrangements.", "°C": [200, 300, 400], "forward": {"rev-vdW-DF2_zero_point_change_to_the_top_eV": -0.02, "rev-vdW-DF2_prefactor_over_the_top_at_300_°C_per_s": "3.4e+11", "log10_rate_constant_per_s": {"rev-vdW-DF2": [8.9, 9.3, 9.7], "r²SCAN+rVV10": [9.7, 10.0, 10.2], "optB88-vdW": [8.8, 9.3, 9.6], "RPBE": [6.2, 7.1, 7.8], "range": [3.5, 2.9, 2.4], "range_without_RPBE": [0.9, 0.7, 0.6]}}, "backward": {"rev-vdW-DF2_zero_point_change_to_the_top_eV": 0.04, "rev-vdW-DF2_prefactor_over_the_top_at_300_°C_per_s": "1.3e+12", "log10_rate_constant_per_s": {"rev-vdW-DF2": [8.8, 9.3, 9.7], "r²SCAN+rVV10": [8.9, 9.4, 9.8], "optB88-vdW": [9.0, 9.5, 9.8], "RPBE": [8.8, 9.4, 9.7], "range": [0.2, 0.2, 0.1], "range_without_RPBE": [0.2, 0.2, 0.1]}}, "from_the_gas": {"about": "Of an ideal gas that is trapped at every collision, and then either leaves or takes this step, on 15 sites a nm². It assumes a free way to where the path begins, which may be a ready hole in the layer, so the real chance may be orders of magnitude lower.", "collisions_per_site_and_s_at_10_Pa": [12000.0, 11000.0, 10000.0], "log10_chance_per_collision_if_the_way_in_is_free": {"rev-vdW-DF2": [-1.2, -1.8, -2.2], "r²SCAN+rVV10": [0.0, -0.1, -0.3], "optB88-vdW": [-0.9, -1.5, -1.9], "RPBE": [-12.7, -11.3, -10.3], "range": [12.7, 11.2, 10.0], "range_without_RPBE": [1.2, 1.7, 1.9]}}}, "in_rev-vdW-DF2": {"apart": {"HCOOH*": "O to 1 Ir", "HCO*": "C to 2 Ir; O to 1 Ir", "OH*": "O to 1 Ir"}, "along_the_path": {"before": {"eV_against_the_top_on_the_structures_mesh": -0.1, "parting_C2–O4_Å": 1.52, "bonded": "O to 1 Ir (×2); C to 1 Ir"}, "top": {"eV_against_the_top_on_the_structures_mesh": 0.0, "parting_C2–O4_Å": 1.91, "bonded": "O to 1 Ir (×2); C to 1 Ir"}, "after": {"eV_against_the_top_on_the_structures_mesh": -0.17, "parting_C2–O4_Å": 2.68, "bonded": "O to 1 Ir (×2); C to 1 Ir"}}, "at_the_top": {"bonds_to_the_slab_Å": {"O1–Ir(s)": [2.11], "C2–Ir(s)": [2.05], "O4–Ir(s)": [2.1]}, "own_bonds_Å": {"O1–C2": 1.29, "C2–H3": 1.1, "O4–H5": 0.98}, "bader_charge_e": -0.62, "bader_charges_e": {"O1": -1.04, "C2": 0.75, "H3": 0.06, "O4": -0.92, "H5": 0.53}, "work_function_eV": {"the_layer_alone": 4.25, "with_it": 4.18}, "wavenumbers_cm-1": "252i 155 198 251 385 404 435 590 709 848 947 1175 1257 2920 3525", "to_the_nearest_spectators_Å": ["O4–H(l) 2.83", "O1–H(l) 3.11"], "structure_Å": "O1 0.00 0.00 1.84; C2 -0.91 -0.90 1.76; H3 -1.12 -1.47 2.69; O4 -2.44 0.22 1.87; H5 -3.21 -0.37 2.04; Ir(s) 0.23 0.55 -0.19; Ir(s) -1.16 -1.78 -0.07; Ir(s) -2.57 0.56 -0.20; H(l) -1.71 2.33 3.61; H(l) 1.27 2.76 2.49"}}, "notes": ["Some of the clean face's values are from a cell of another width.", "In RPBE the reactant lies above the free molecule at this structure, so barriers and rates from that state mean little there."], "doubts": ["The barrier to getting through the layer from the gas has no estimate here, and may be what limits this step."], "run_times": ["a search for a fragment's layers with the learned potential PET-MAD (262 atoms): 4,219 s on 16 vCPUs (AMD EPYC).", "anneals by molecular dynamics, and relaxations with a learned potential, and not DFT (182 atoms): 118 s on one shared H100.", "relaxations with a learned potential, and not DFT (182 atoms): 2 s on one shared H100.", "rev-vdW-DF2 relaxation of a slab in our DFT code, 4 runs (182 atoms): 279 to 618 s each on 16 vCPUs (AMD EPYC).", "a run of our DFT code that needed more memory, 3 runs (182 to 187 atoms): 298 to 418 s each on 16 vCPUs (AMD EPYC, Intel Xeon).", "rev-vdW-DF2 single point on a slab in our DFT code, with a search for lower electronic states, 3 runs (182 to 187 atoms): 706 to 1,460 s each on 32 vCPUs (AMD EPYC, Intel Xeon).", "a search for a fragment's poses with the learned potential PET-MAD (155 atoms): 1,364 s on 16 vCPUs (AMD EPYC).", "a search for a step's saddles with the learned potential PET-MAD, 2 runs (155 to 187 atoms): 1,140 to 2,071 s each on 16 vCPUs (AMD EPYC, Intel Xeon).", "a search for a fragment's poses among spectators with the learned potential PET-MAD (187 atoms): 639 s on 16 vCPUs (Intel Xeon).", "rev-vdW-DF2 search for a saddle and its ends in our DFT code, with the learned potential PET-MAD choosing the steps (187 atoms): 3,498 s on 16 vCPUs (Intel Xeon).", "r²SCAN+rVV10 single point on a slab in our DFT code, with a search for lower electronic states, 2 runs (182 to 187 atoms): 811 to 2,169 s each on 16 vCPUs (Intel Xeon).", "optB88-vdW single point on a slab in our DFT code, with a search for lower electronic states, 2 runs (182 to 187 atoms): 249 to 334 s each on 16 vCPUs (AMD EPYC, Intel Xeon).", "RPBE single point on a slab in our DFT code, with a search for lower electronic states, 2 runs (182 to 187 atoms): 188 to 694 s each on 16 vCPUs (AMD EPYC, Intel Xeon).", "rev-vdW-DF2 single point on a slab in our DFT code, with a search for lower electronic states (182 atoms): 252 s on 16 vCPUs (Intel Xeon).", "rev-vdW-DF2 force constants of an adsorbate by finite differences in our DFT code (187 atoms): 2,345 s on 16 vCPUs (Intel Xeon)."]}